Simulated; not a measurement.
{"property": "capture of carriers at a defect's level", "host": "silicon", "formula": "Si", "space_group": "Fd-3m", "defect": "Al on a site of Si next to an interstitial Fe", "symbol": "Al_Si–Fe_i", "level": "(+1/0)", "series": ["Capture at the levels of Al_Si–Fe_i in silicon", "Capture at the (+1/0) level of Al_Si in silicon, alone and with a neighbouring defect", "Capture at the (+1/0) level of Fe_i in silicon, alone and with a neighbouring defect"], "method": "Every value is calculated by DFT, and not measured, in our plane-wave PAW DFT code. Each is under its method's name: the screened hybrid HSE06; DD-r²SCAN, which is r²SCAN with a share of 1/ε∞ = 0.089 of unscreened exact exchange; the middle-range hybrid HISS; or plain r²SCAN, whose gap is too narrow. The cell has 216 sites, on r²SCAN's lattice, with a shifted 2×2×2 k-mesh and smooth cutoffs centred on 390 eV (HSE06 and HISS) and 510 eV (DD-r²SCAN and r²SCAN). Each charge's start came from a search of many sites, shapes and spins in r²SCAN and HSE06, on an earlier build. HSE06 relaxed those starts. To find two states that a downhill path joins, one charge's structure is then given the other charge and relaxed. Each method relaxed both states at those spins, and followed each along the line through the minima, with closed shells kept unpolarised. Lower electronic states were searched for at both minima's structures, and not at the other points. The points take a looser SCF tolerance than the default, which moved a test's energy by under 0.2 meV. Where the carrier leaves its orbital on the defect, the difference of the two curves is extended as a straight line. Levels have Kumagai and Oba's correction (Phys. Rev. B 89, 195205), and count from that method's own band edges. Cross-sections follow Alkauskas, Yan and Van de Walle (Phys. Rev. B 90, 075202), on each method's anharmonic curves. All take HSE06's electron–phonon coupling with the bands within 26 meV of the edge, uncorrected for the cell's charge, and a point charge's Sommerfeld factor at HSE06's harmonic mean mass. That analysis is by our own code. There is no spin–orbit coupling, dispersion term, vibrational entropy or narrowing of the gap by vibrations.", "lab_check": {"result": "This kind missed most of the marks that were set before it was compared with measurements. Only its levels passed. The figures are HSE06's, mostly for Si, Ge and GaN, and no gate oxide or silicon nitride was checked.", "levels": "Passed in HSE06 and DD-r²SCAN, and missed in the other two. 55 of 57 were found, and missed by 0.13 eV on average (10% of the gap), and by up to 0.67. DD-r²SCAN's missed by 0.13, HISS's by 0.18 and r²SCAN's by 0.28. Differences within a host missed by 0.14 eV, which is 90% of their mean size, though those over 0.2 eV had the right sign in 93% of pairs. The only three in oxides (Ga₂O₃ and ZnO) were all about 0.4 eV too shallow (34 to 71% of their depth). HSE06's gaps of GaN and AlN are 8% too narrow, and the other hybrids' 5 to 16% too wide. Oxides' gaps may be further off.", "relaxation_energies": "Missed. 20 were too large by 0.17 eV on average (53% of the measured mean), as an offset and not a factor, and the other hybrids' were larger still. In GaN about 0.07 eV of that comes from how the measured ones are defined. Changes within a host were good to 28%, and those over 0.1 eV had the right sign in 96% of pairs. Ten phonon energies were 37% too low, largely as they leave out the ions beyond the cell.", "light": "Missed. All 16 energies were too low, by 0.45 eV on average (17%; DD-r²SCAN's missed by 12% and HISS's by 11%) and by up to 1.3 in ZnO, though changes over 0.2 eV within a host all had the right sign. Ten widths in GaN were within 11% on average, but their order was unreliable.", "cross_sections": "Missed badly. 30 of 44 got a value. The 16 that release under three times their relaxation energy were off by a median factor of 10, and by up to 10⁵. The other 14 were off by a median factor of about 6,000, and by up to 10¹⁰ or more, nearly all too low, as were all 7 at attractive centres.", "barriers": "Missed. The cross-sections' own had a value for only 11, which missed by 0.02 eV on average, or as much as their size. Of the 16 classical barriers on the curves, 8 were under 0.1 eV, and the rest were 0.12 to 2.3 eV. So a high barrier or a small cross-section here doesn't show that the real capture is slow."}, "known_error": "A random sample, of 69 levels of 25 defects, was repeated in HSE06 in a cell about twice as large, at one k-point. In gaps over 2 eV the levels moved by 0.3% of the gap on average, the relaxation energies by 1.5% of their mean and the barriers by 5% of theirs. In narrower gaps those were 1.3%, 7% and 27%, the last mostly in a few cases. Cross-sections typically moved under twofold, but at worst by over 10⁵ (in Ge). By the later, fuller set of those repeats, about one in nine distances between the minima, and one in seven Huang–Rhys factors, moved by 10% or more. Searching 26 crossings in all coordinates changed their barriers by about 20% of their mean, and lowered 5 by over 0.1 eV. In a small cell, VASP's HSE06 repeated 172 sums of the two relaxation energies to 0.3% of their mean in the wider gaps, and to 0.5% in the narrower. In one more it ended in another electronic state, and was 55% higher. A barrier that rests on an extended curve is rough. Searching 61 defects again, with three times the random moves, found a lower state at 7 of their 183 stable charges (4%).", "definitions": "Q is the mass-weighted distance along the straight line from the higher charge's minimum (x = 0) to the lower's (x = 1). A charge's relaxation energy is its energy at the other's structure above its own minimum. Its phonon energy is from the cell's curvature along Q about that minimum, and its Huang–Rhys factor counts the phonons in its relaxation. A barrier on the curves is the least classical energy at which the two states meet, with the carrier at its band's edge. Tunnelling or a crossing off the line can make a real activation energy far lower, and a repulsive centre's field adds to it. Marcus's is (released − λ)²/4λ, for the mean relaxation energy λ, where the two are within twofold. A capture is inverted if it releases more than the final charge's relaxation energy. Light's energies are vertical ones, between the level and that band's edge. They're given where they lie in the gap and both charges keep the carrier on the defect, and don't show that it glows. A width is at half height, for a Gaussian. It takes one vibration along the line for all those in the cell, and so is narrower than they would give wherever soft and stiff ones both take part. A cross-section is for direct capture by many phonons alone, into one final structure, and is the coefficient over √(3kT/m), with the density-of-states mass. It leaves out capture through excited or hydrogen-like states, other vibrations, Auger capture and light, so a real one can be far larger. The carrier is taken to be in its band, though many oxides trap holes by themselves. A host's atom between the sites, with an empty site beside it, has sometimes just swung aside by about 1 Å, with its bonds whole. A small v is a vacancy.", "notes_with_values_in_HSE06_unless_they_name_another_method": ["Some of these results are doubtful; see the notes after them."], "band_gap_eV": {"HSE06": 1.14, "DD-r²SCAN": 1.15, "HISS": 1.42, "r²SCAN": 0.77}, "level_above_valence_band_eV": {"HSE06": 0.18, "DD-r²SCAN": 0.14, "HISS": 0.28, "r²SCAN": -0.01}, "distance_between_the_minima_u½Å": {"HSE06": 1.64, "DD-r²SCAN": 1.73, "HISS": 1.61, "r²SCAN": 1.61}, "longest_move_of_an_atom_Å": {"HSE06": 0.16, "DD-r²SCAN": 0.17, "HISS": 0.16, "r²SCAN": 0.15}, "states": [{"charge": 1, "net_spin_μB": 4, "structure_in_HSE06": "One Al lies on a 4-fold site of Si, with 4 Si at 2.36 to 2.52 Å and 1 Fe at 2.45 Å. One Fe lies between the sites, with 1 Al at 2.45 Å and 9 Si at 2.47 to 2.90 Å. Those two atoms are 2.45 Å apart.", "relaxation_energy_eV": {"HSE06": 0.1, "DD-r²SCAN": 0.1, "HISS": 0.1, "r²SCAN": 0.07}, "phonon_energy_meV": {"HSE06": 19, "DD-r²SCAN": 18, "HISS": 19, "r²SCAN": 17}, "Huang_Rhys_factor": {"HSE06": 5.4, "DD-r²SCAN": 5.4, "HISS": 5.4, "r²SCAN": 4.0}}, {"charge": 0, "net_spin_μB": 3, "structure_in_HSE06": "One Al lies on a 4-fold site of Si, with 4 Si at 2.38 to 2.49 Å and 1 Fe at 2.46 Å. One Fe lies between the sites, with 1 Al at 2.46 Å and 9 Si at 2.46 to 2.80 Å. Those two atoms are 2.46 Å apart.", "relaxation_energy_eV": {"HSE06": 0.11, "DD-r²SCAN": 0.11, "HISS": 0.11, "r²SCAN": 0.09}, "phonon_energy_meV": {"HSE06": 19, "DD-r²SCAN": 18, "HISS": 19, "r²SCAN": 17}, "Huang_Rhys_factor": {"HSE06": 5.7, "DD-r²SCAN": 6.3, "HISS": 5.7, "r²SCAN": 5.4}}], "electron_capture": {"reaction": "Al_Si–Fe_i(+1) + e⁻ → Al_Si–Fe_i(0)", "centre": "attractive", "energy_released_eV": {"HSE06": 0.96, "DD-r²SCAN": 1.01, "HISS": 1.14, "r²SCAN": 0.78}, "barrier_rests_on_an_extended_curve_in": "HSE06, DD-r²SCAN, HISS and r²SCAN", "barrier_on_the_curves_eV": {"HSE06": "over 2.5", "DD-r²SCAN": "over 2.5", "HISS": "over 2.5", "r²SCAN": 2.2}, "Marcus's_barrier_eV": {"HSE06": 1.77, "DD-r²SCAN": 1.95, "HISS": "over 2.5", "r²SCAN": 1.53}, "emitted_light_eV": {"HSE06": 0.86, "DD-r²SCAN": 0.9, "HISS": 1.03, "r²SCAN": 0.69}, "its_width_at_0_K_eV": {"HSE06": 0.1, "DD-r²SCAN": 0.1, "HISS": 0.1}, "absorbed_light_that_frees_the_carrier_eV": {"HSE06": 1.06, "DD-r²SCAN": 1.1, "HISS": 1.24}, "doubts_on_the_cross_section": "In HSE06 the capture releases over three times its relaxation energy, where one vibration gives far too little, and other routes usually take over. The coupling is that of one of several orbitals of nearly the same energy, so the carrier's own may differ. An attractive centre often captures much faster through its hydrogen-like states.", "direct_multiphonon_cross_section_at_300_K_cm²": {"HSE06": "under 1e-24", "DD-r²SCAN": "under 1e-24", "HISS": "under 1e-24", "r²SCAN": "under 1e-24"}, "in_HSE06": {"coupling_eV_per_u½Å": 0.026, "coupling_taken_at": "Al_Si–Fe_i(+1)", "Sommerfeld_factor_at_300_K": 7.4}}, "hole_capture": {"reaction": "Al_Si–Fe_i(0) + h⁺ → Al_Si–Fe_i(+1)", "centre": "neutral", "energy_released_eV": {"HSE06": 0.18, "DD-r²SCAN": 0.14, "HISS": 0.28, "r²SCAN": -0.01}, "barrier_rests_on_an_extended_curve_in": "HSE06, DD-r²SCAN and HISS", "barrier_on_the_curves_eV": {"HSE06": 0.02, "DD-r²SCAN": 0.01, "HISS": 0.11, "r²SCAN": 0.03}, "Marcus's_barrier_eV": {"HSE06": 0.01, "DD-r²SCAN": 0.0, "HISS": 0.07, "r²SCAN": 0.03}, "emitted_light_eV": {"HSE06": 0.08, "HISS": 0.18}, "its_width_at_0_K_eV": {"HISS": 0.09}, "absorbed_light_that_frees_the_carrier_eV": {"HSE06": 0.28, "DD-r²SCAN": 0.25, "HISS": 0.39, "r²SCAN": 0.08}, "direct_multiphonon_cross_section_at_300_K_cm²": {"HSE06": 1.3e-15, "DD-r²SCAN": 2.2e-15, "HISS": 1.2e-16, "r²SCAN": 1e-16}, "its_range_among_the_hybrids_in_decades": 1.3, "in_HSE06": {"coupling_eV_per_u½Å": 0.0056, "coupling_taken_at": "Al_Si–Fe_i(+1)", "Sommerfeld_factor_at_300_K": 1.0, "coefficient_at_300_K_cm³_per_s": 2e-08, "cross_section_cm²": {"150 K": 1.3e-15, "450 K": 1.2e-15}, "its_activation_energy_near_300_K_eV": 0.0}}, "agreement_between_methods": {"the_level_lies": {"in the gap's lower half": "HSE06, DD-r²SCAN and HISS", "outside the gap": "r²SCAN"}, "the_lower_barrier_on_the_curves_is": {"the hole's": "HSE06, DD-r²SCAN, HISS and r²SCAN"}, "the_electron's_capture_is": {"inverted": "HSE06, DD-r²SCAN, HISS and r²SCAN"}, "the_hole's_capture_is": {"inverted": "HSE06, DD-r²SCAN and HISS", "not inverted": "r²SCAN"}, "range_of_λ_among_the_hybrids_as_percent_of_its_mean": 2}, "atoms_in_HSE06": {"orbital_that_takes_the_carrier": "By Löwdin's projections at x = 0.5 and one k-point, which can make like atoms differ, it has 68% on Fe1 (mostly d) and 8% on Si5 (mostly p), and 3% on the half of the atoms that is furthest from the defect.", "bonds_and_near_distances_that_change_most_Å_from_+1_to_0": ["Si10–Fe1 2.899 → 2.717", "Si5–Fe1 2.607 → 2.769", "Si7–Fe1 2.587 → 2.457", "Si9–Fe1 2.898 → 2.802", "Si6–Fe1 2.607 → 2.678", "Si5–Al1 2.515 → 2.465"], "columns": "atom | place at x = 0, in Å from the defect's middle | move to x = 1, in Å | moments at x = 0 and 1, in μB", "nearest_atoms": ["Fe1 | 0.78 -0.67 0.67 | -0.03 -0.13 0.09 | 3.11 2.66", "Al1 | -0.78 0.67 -0.67 | 0.08 -0.02 0.05 | 0.08 0.04", "Si1 | -2.10 2.06 -2.06 | 0.04 -0.05 0.04 | 0.02 0.00", "Si2 | -2.01 -0.84 0.84 | -0.01 0.01 0.00 | 0.03 0.01", "Si3 | 2.18 -2.26 -0.60 | 0.03 0.01 -0.05 | 0.05 0.02", "Si4 | 2.18 0.60 2.26 | -0.05 0.02 -0.05 | 0.05 0.03", "Si5 | 0.80 1.93 0.83 | -0.01 0.04 0.01 | 0.08 0.01", "Si6 | 0.80 -0.83 -1.93 | 0.01 -0.02 0.01 | 0.08 0.03", "Si7 | -0.64 -2.20 2.20 | -0.02 0.02 0.02 | 0.03 0.03", "Si8 | 3.50 -0.81 0.81 | -0.04 -0.01 -0.02 | 0.04 0.02", "Si9 | 0.76 -0.80 3.56 | -0.01 0.01 -0.01 | 0.02 0.00", "Si10 | 0.76 -3.56 0.80 | 0.01 0.05 -0.02 | 0.02 0.02"]}, "curves_in_HSE06": {"columns": "x | Q in u½Å | the cell's energy in eV above its own minimum, of Al_Si–Fe_i(+1) | of Al_Si–Fe_i(0). Brackets mark a point that the curve leaves out, as one charge's electrons are changing their state there or before it, and a dash one that wasn't obtained.", "points": ["-4.14 | -6.78 | 2.621 | –", "-3.15 | -5.16 | 1.427 | –", "-2.19 | -3.58 | 0.634 | –", "-1.13 | -1.85 | 0.155 | (0.393)", "0.00 | 0.00 | 0.000 | 0.107", "0.25 | 0.41 | 0.007 | 0.061", "0.50 | 0.82 | 0.027 | 0.027", "0.75 | 1.23 | 0.060 | 0.007", "1.00 | 1.64 | 0.101 | 0.000", "2.13 | 3.49 | (0.382) | 0.157", "3.17 | 5.19 | – | 0.641", "4.09 | 6.70 | – | 1.448", "4.96 | 8.12 | – | 2.654"]}, "host_crystal": {"primitive_cell_Å": ["0.0000 2.7221 -2.7221", "-2.7221 -2.7221 0.0000", "0.0000 2.7221 2.7221"], "supercell_matrix": [[-3, -6, -3], [-3, 0, 3], [-3, 0, -3]], "nearest_image_Å": 16.3, "means_over_directions_in_HSE06": {"optical_permittivity": 11.22, "static_permittivity": 11.2}, "masses_of_one_band_and_valley_in_HSE06": {"electron": {"density_of_states": 0.32, "harmonic_mean": 0.26}, "hole": {"density_of_states": 0.57, "harmonic_mean": 0.22}}}, "notes_on_the_results": {"notes_with_values_in_HSE06_unless_they_name_another_method": ["In r²SCAN the level lies outside the gap, so one of the two charges would give up its carrier to a band.", "In r²SCAN the carrier changes its orbital on the defect between the minima. The curves keep to one orbital, so barriers beyond that change are less sure."]}, "run_times": ["HSE06 relaxation and search for lower electronic states in our DFT code, 3 runs (217 atoms): 77 to 117 s each on one H100.", "HSE06 in our DFT code: both charges' relaxations, the points of both curves, and the searches for lower electronic states (217 atoms): 956 s on one H100.", "HSE06 relaxation of the perfect supercell, and band edges in the primitive cell, in our DFT code (216 atoms): 16 s on one H200.", "HSE06 electron–phonon couplings with the band edges in our DFT code (217 atoms): 409 s on one H100.", "DD-r²SCAN in our DFT code: both charges' relaxations, the points of both curves, and the searches for lower electronic states (217 atoms): 1,350 s on one H100.", "DD-r²SCAN relaxation of the perfect supercell, and band edges in the primitive cell, in our DFT code (216 atoms): 21 s on one H200.", "HISS in our DFT code: both charges' relaxations, the points of both curves, and the searches for lower electronic states (217 atoms): 1,057 s on one H100.", "HISS relaxation of the perfect supercell, and band edges in the primitive cell, in our DFT code (216 atoms): 29 s on one H200.", "r²SCAN in our DFT code: both charges' relaxations, the points of both curves, and the searches for lower electronic states (217 atoms): 8,065 s on 32 vCPUs (AMD EPYC 9755).", "r²SCAN relaxation of the perfect supercell, and band edges in the primitive cell, in our DFT code (216 atoms): 48 s on 32 vCPUs (AMD EPYC)."]}